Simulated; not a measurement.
{"formula": "Mg8Ir2Zn", "space_group": "C2/m", "property": "plasma frequency and Fermi velocity", "method": {"name": "r²SCAN", "program": "The DFT code and BoltzTraP2 26.3.1", "known_error": "In our tests on 28 metals, its plasma frequencies missed the measured ones by 13% in the median and were mostly too high, most of all in the magnets Fe and FeSn, at 1.7 and 2.6 times the measured."}, "notes": ["BoltzTraP2 interpolated the bands from 2130 irreducible k-points. The sums over the Fermi surface are at 300 K, without spin–orbit coupling. The plasma frequency is Drude's, unscreened. All electrons are taken to have one mean free path λ, which isn't calculated. Correlations that make electrons heavier are left out."], "values": {"plasma_frequency_eV": 4.3, "rms_fermi_velocity_1e5_m_per_s": 7.32, "resistivity_times_mean_free_path_1e-16_ohm_m2": 20.2, "lowest_plasma_frequency_eV": 3.43, "highest_plasma_frequency_eV": 4.95, "resistivity_times_mean_free_path_along_best_axis_1e-16_ohm_m2": 15.3, "resistivity_times_mean_free_path_along_worst_axis_1e-16_ohm_m2": 29.9}, "structure": {"cell": {"a": 14.461, "b": 4.439, "c": 6.748, "beta": 112.88}, "sites": [["Mg", "4i", 0.1208, 0, 0.4512], ["Mg", "4i", 0.1761, 0, 0.9166], ["Mg", "4i", 0.3321, 0, 0.7653], ["Mg", "4i", 0.4663, 0, 0.2676], ["Ir", "4i", 0.2956, 0, 0.3389], ["Zn", "2a", 0, 0, 0]], "relaxed_in": "r²SCAN", "starting_structure": "a calculated one from the Alexandria database"}, "ground_state": {"method": "r²SCAN", "program": "dft", "energy_above_hull_meV_per_atom": 55, "magnetic_order": "none"}, "notes_on_the_results": {"notes": ["The plasma frequency is 4.95 eV along b, 4.38 at 8° from the normal to the ab plane and 3.43 at 8° from a, with a root mean square of 4.30. On their own k-mesh, these sums have 0.24 states per eV and atom at the Fermi level.", "The resistivity times λ is 15.3 × 10⁻¹⁶ Ω m² along b, 19.9 at 5° from the normal to the ab plane and 29.9 at 5° from a, with a harmonic mean of 20.2."]}, "run_times": {"this_property": ["r²SCAN single point with band energies, 8 runs (11 atoms, 243 k-points): from 11 s (bands at 112 k-points) to 27 s (bands at 1,065 k-points) on 16 vCPUs (AMD EPYC), summing to 2.1 min.", "BoltzTraP2, band interpolation and Boltzmann transport, 4 runs (11 atoms, 6 bands): from 6 s (112 irreducible k-points) to 27 s (2,130 irreducible k-points) on 4 vCPUs (AMD EPYC), summing to 48 s.", "Together these used 37 vCPU-minutes."]}}